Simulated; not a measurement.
{"formula": "Hf3NbO", "space_group": "Pm-3m", "property": "Bader charges", "method": {"name": "r²SCAN, with Bader's analysis of the density", "program": "our DFT code", "known_error": "In our tests on over 100 crystals, our DFT code's and VASP's mean charges of an element differed by 0.01 e in the median, and by about 0.3 e at most, in perchlorates, where our DFT code's match a calculation with all the electrons."}, "notes": ["A Bader charge is not an oxidation state: in a salt it's usually smaller, and in an alloy it also counts how the atoms share the space.", "Our own script averages the atoms' charges, and gives any maximum of the density on a bond between two like atoms of a non-metal or metalloid to those atoms.", "Electrons between the atoms, as in an electride, count as an atom's unless the density has a maximum there.", "The values leave out spin–orbit coupling."], "structure": {"cell": {"a": 4.442}, "sites": [["Hf", "3c", 0, 0.5, 0.5], ["Nb", "1a", 0, 0, 0], ["O", "1b", 0.5, 0.5, 0.5]], "relaxed_in": "r²SCAN", "starting_structure": "a calculated one from the Alexandria database"}, "values": {"mean_charges_e": {"Hf": 0.85, "Nb": -0.96, "O": -1.57}, "mean_basin_volumes_Å3": {"Hf": 17.5, "Nb": 25.5, "O": 9.7}}, "ground_state": {"method": "r²SCAN", "program": "our DFT code", "energy_above_hull_meV_per_atom": 87, "magnetic_order": "none"}, "run_times": {"this_property": ["Our DFT code, r²SCAN single point with Bader charges (5 atoms, 11×11×11 k-mesh): 21 s on 4 vCPUs (AMD EPYC)."]}}